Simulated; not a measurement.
{"formula": "In4Sn", "space_group": "C2/m", "property": "optical response and colour of a metal", "method": {"name": "r²SCAN", "program": "dft", "known_error": "In our tests on 21 metals, its reflectance near 633 nm missed the measured one by 4 percentage points in the median, but by 19 to 28 in copper, TiN and AuAl₂, and in an earlier test by 38 in VN."}, "notes": ["The spectrum is that of independent particles, without local fields or spin–orbit coupling. The free electrons' damping isn't calculated, but taken as 0.1 eV. The transitions between bands are smeared by 0.1 eV, and their lifetimes, which would smooth peaks and dips, are left out.", "A reflectance is a flat surface's at normal incidence, and the colour is that of its mirror reflection in daylight. They and ε are means over polarisations. The film is free-standing and has that mean ε, and the sunlight is AM1.5G. The sphere is far smaller than the wavelength, and a value for a range is a mean over photon energy.", "The lowest plasmon is taken as the first energy at which ε₁ rises through zero with an ε₂ under 2, or under 5 if that zero is sharp. The strongest peak of energy loss can lie far higher. Over 8 eV ε₁ often grazes zero, so the plasmon can be many eV wide, and another zero could have counted. Its energy hasn't been tested against measurement.", "The remaining notes are on the crystal's structure and ground state.", "r²SCAN puts grey tin, the reference for Sn, about 0.1 eV per atom too far below white tin, the metal (against the real difference in Mehl et al., arXiv:2010.07168). So a metal's formation energy can be about 0.1 eV too high for each Sn atom, as our fit to measured intermetallics also finds, with a wide scatter. That changes its energy above the hull only where elemental Sn is a competing phase."], "caution": "The crystal's structure or ground state is in some doubt; see the notes after the results.", "structure": {"cell": {"a": 10.136, "b": 4.49, "c": 7.337, "beta": 126.99}, "sites": [["In", "4i", 0.1971, 0, 0.5948], ["In", "4i", 0.3994, 0, 0.1989], ["Sn", "2a", 0, 0, 0]], "relaxed_in": "r²SCAN", "starting_structure": "a calculated one from the Alexandria database"}, "values": {"unscreened_plasma_energy_of_free_electrons_eV": 9.13, "least_unscreened_plasma_energy_over_polarisations_eV": 8.92, "polarisation_of_plasmon_and_onset": "none, as they are those of the mean ε", "lowest_plasmon_eV": 11.47, "interband_onset_eV": null, "reflectance_percent": {"450 nm": 87, "550 nm": 87, "633 nm": 86, "650 nm": 86}, "permittivity_at_633_nm": {"ε1": -39, "ε2": 22}, "interband_ε2": {"0.5 eV": 134, "0.75 eV": 59, "1 eV": 50, "1.25 eV": 39, "1.5 eV": 36, "2 eV": 20, "3 eV": 5.8, "5 eV": 1.1}, "plasmonic_quality_−ε1/ε2_at_633_nm": 1.8, "colour_CIELAB": {"L*": 95, "a*": 0, "b*": 0, "C*": 1}, "sunlight_absorbed_by_an_opaque_piece_percent": 12, "daylight_through_a_10_nm_film_percent": 13, "width_of_hyperbolic_range_eV": 0.0, "absorption_of_a_small_sphere_in_water_um2_per_um3": {"400 to 700 nm": 4.4, "700 to 1350 nm": 1.3}, "mean_interband_ε2_from_800_to_2500_nm": 55}, "ground_state": {"method": "r²SCAN", "program": "dft", "energy_above_hull_meV_per_atom": 60, "magnetic_order": "none"}, "notes_on_the_results": {"notes": ["The free electrons' plasma energy is 9.13 eV (9.3 at 24° from a, 9.1 along b and 8.9 at 13° from c). With the transitions between bands, the lowest plasmon lies at 11.47 eV, where the mean ε₁ rises through zero and ε₂, with the free electrons' part, is 0.12.", "The mean ε₂ of the transitions between bands is already over 1 at 0.3 eV, the lowest energy that is looked at, so no onset is given. A clear window, in which it stays under 1 just above the plasmon, is looked for only where the plasmon lies under 5 eV.", "At 633 nm, depending on the polarisation, the reflectance runs from 83 to 89%, a contrast of 6 points.", "The absorption of a small sphere of it in water has no strong, clear peak between 0.5 and 5 eV, but rises to 70 μm² per μm³ by 5 eV. The sphere's plasmon needs ε₁ near −3.5 and a small ε₂.", "The remaining notes are on the crystal's structure and ground state.", "The crystal's relaxation moved far from the starting structure.", "Started from a learned potential's guess instead, DFT relaxes the crystal into another form, with space group I4/m and 26.55 Å³ per atom, which is 5 meV per atom lower."]}, "run_times": {"this_property": ["r²SCAN single point with independent-particle optics (5 atoms, 450 k-points, 73 bands, k·p interpolation between the k-points): 92 s on 4 vCPUs (AMD EPYC)."]}}